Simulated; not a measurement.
{"formula": "TiO2", "space_group": "C2/m", "property": "relaxed structure and formation energy", "method": {"name": "r²SCAN", "program": "dft", "known_error": "On oxides and halides in our tests, it missed measured formation enthalpies by 0.07 eV per atom and volumes by 1% on average. Its competing phases and elements may have used one too. Put on one zero, their energies agreed within 0.13 meV per atom in nine of ten, but about one magnetic run in fifty ended in another state."}, "notes": ["A learned potential took the relaxation's first steps, and DFT finished it. No distortion of lower symmetry was looked for, except any that an order of spins or orbitals brings, so the crystal may be unstable against one.", "The hull is built from a list of measured and predicted phases of these elements, in the same method. Most of those were relaxed by a learned potential and then loosely by DFT, which in a few left the potential's cell as it was.", "In our tests the cohesive energies of 22 transition metals missed by 0.4 eV per atom on average, and a compound carries its elements' errors in proportion.", "A label such as Ti1 counts that element's sites, in the structure's order.", "The formation energy is relative to ω-Ti (lower in r²SCAN than its usual form) and O₂ molecules.", "In a wide-gap oxide of Ti, V, Nb, Ta, Mo or W, the gap in r²SCAN is typically 0 to 15% below the measured edge of absorption, by our tests."], "structure": {"cell": {"a": 12.187, "b": 3.733, "c": 6.561, "beta": 107.01}, "sites": [["Ti", "4i", 0.1007, 0, 0.2097], ["Ti", "4i", 0.1944, 0, 0.7827], ["O", "4i", 0.0583, 0, 0.8705], ["O", "4i", 0.133, 0, 0.5036], ["O", "4i", 0.264, 0, 0.1531], ["O", "4i", 0.3615, 0, 0.7942]], "relaxed_in": "r²SCAN", "before_relaxation": {"source": "a calculated one from the Materials Project", "space_group": "C2/m", "cell": {"a": 12.307, "b": 3.767, "c": 6.616, "beta": 106.95}, "sites": [["Ti", "4i", 0.0999, 0, 0.2104], ["Ti", "4i", 0.1953, 0, 0.7838], ["O", "4i", 0.0584, 0, 0.87], ["O", "4i", 0.1328, 0, 0.5047], ["O", "4i", 0.2635, 0, 0.1525], ["O", "4i", 0.3619, 0, 0.7934]]}}, "values": {"formation_energy_eV_per_atom": -3.325, "energy_above_hull_meV_per_atom": 0, "cohesive_energy_eV_per_atom": 6.78, "band_gap_eV": 3.2, "gap_is_direct": false, "least_direct_gap_eV": 3.39, "density_g_per_cm3": 3.72, "volume_Å3_per_atom": 11.89, "magnetic_order": "none", "dimensions_of_bonding": 3, "is_polar": false, "nearest_neighbours_Å": {"Ti–O": 1.76}, "neighbours": {"Ti1": "6 O (2 at 1.85, 2 at 1.92 and 2 at 2.13 Å) [TiO₆ octahedron, uneven bonds, angles 76 to 105°]", "Ti2": "6 O (5 at 1.76 to 2.02 and 1 at 2.33 Å) [TiO₆ octahedron, uneven bonds, angles 77 to 103°]", "O1": "3 Ti (1 at 1.85, 1 at 1.91 and 1 at 2.13 Å)", "O2": "2 Ti at 1.76 and 1.85 Å (168° apart)", "O3": "4 Ti (2 at 1.95, 1 at 2.13 and 1 at 2.33 Å)", "O4": "3 Ti (2 at 1.92 and 1 at 2.02 Å)"}, "shortest_distances_of_other_pairs_Å": {"Ti–Ti": 3.1}, "lowest_mixture_of_other_formulas": [{"formula": "Ti9O17", "space_group": "P-1", "share_of_atoms": 0.963, "formation_energy_eV_per_atom": -3.296, "structure_is_from": "the Materials Project"}, {"formula": "O2", "space_group": "C2/m", "share_of_atoms": 0.037, "formation_energy_eV_per_atom": -0.028, "structure_is_from": "the Materials Project"}], "energy_above_that_mixture_meV_per_atom": -149}, "measured": ["Measured: band gap 3.0 eV (TiO2 (B), n-type).", "Measured on TiO2 (phase not stated): cohesive energy 456 kcal/mol (total bonding energy per mole of formula units).", "Measured on TiO2 (rutile, P42/mnm): cohesive energy 458 kcal/mol.", "Measured on TiO2 (rutile, P42/mnm): cohesive energy 6.6 eV per atom.", "Measured: density 3.73 g/cm³ (TiO2(B), monoclinic).", "Measured on TiO2 (rutile, P42/mnm): formation enthalpy -944 kJ/mol, or -3.261 eV/atom (298 K).", "Measured on TiO2 (rutile, P42/mnm): formation enthalpy -932 kJ/mol (298 K).", "Measured on TiO2 (rutile, P42/mnm): formation enthalpy -945 kJ/mol, or -3.26 eV/atom (298 K).", "Measured on TiO2 (anatase, I41/amd): smallest direct gap 3.98 eV (experiment quoted from earlier work).", "Measured on TiO2 (anatase, I41/amd): smallest direct gap 3.5 eV.", "Measured on TiO2 (P42/mnm): volume 10.39 Å³/atom (diffraction).", "Measured on TiO2 (P42/mnm): volume 10.41 Å³/atom (diffraction)."], "notes_on_the_results": {"notes": ["Through its 6 O, Ti1 shares edges with 4 Ti, and corners with 4 Ti (Ti–O–Ti 147 to 168°). Through its 6 O, Ti2 shares edges with 5 Ti, and corners with 4 Ti (Ti–O–Ti 147 to 168°).", "Another structure of this formula, a measured one (COD 7206075) in space group I4_1/amd, lies 2 meV per atom below the crystal, which counts as a tie, and its volume is about 4% smaller.", "Another structure of this formula, a measured one (COD 9001681) in space group P4_2/mnm, lies 13 meV per atom above the crystal.", "The relaxed crystal is itself among the listed phases, one from the Materials Project, and the Materials Project or the COD lists a sample in its space group.", "This formula's usual form at room temperature is the measured one in space group P4_2/mnm, though that isn't the lowest in this calculation.", "No moments survive from a start with parallel spins.", "The band gap is indirect, from a point near k = (0.99, 0.43, −0.48) to Γ. The least direct gap lies at a point near k = (0.41, 0, −0.08). Here k is in the reciprocal axes of the conventional cell."]}, "run_times": {"relaxation_and_ground_state": ["r²SCAN single point, 2 runs (12 atoms): 8 s (72 k-points, spin-polarised) and 13 s (288 k-points) on 4 vCPUs (AMD EPYC).", "r²SCAN relaxation (12 atoms, 72 k-points, 5 steps): 12 s on 4 vCPUs (AMD EPYC).", "r²SCAN single point with band energies (12 atoms, 72 k-points, bands at 142 k-points): 6 s on 16 vCPUs (AMD EPYC).", "r²SCAN single point with band energies, 2 runs (12 atoms, 72 k-points): 8 s (bands at 31 k-points) and 8 s (bands at 26 k-points) on 4 vCPUs (AMD EPYC).", "Together these used 4.9 vCPU-minutes."]}}